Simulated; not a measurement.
{"formula": "Sr2Cu2Ga3", "space_group": "C2/m", "property": "Bader charges", "method": {"name": "r²SCAN, with Bader's analysis of the density", "program": "our DFT code", "known_error": "In our tests on over 100 crystals, our DFT code's and VASP's mean charges of an element differed by 0.01 e in the median, and by about 0.3 e at most, in perchlorates, where our DFT code's match a calculation with all the electrons."}, "notes": ["Sites are numbered by element in the order of the structure's list, and are given only where an element's atoms differ by 0.05 e or more.", "A Bader charge is not an oxidation state: in a salt it's usually smaller, and in an alloy it also counts how the atoms share the space.", "Our own script averages the atoms' charges, and gives any maximum of the density on a bond between two like atoms of a non-metal or metalloid to those atoms.", "Electrons between the atoms, as in an electride, count as an atom's unless the density has a maximum there."], "structure": {"cell": {"a": 11.642, "b": 4.204, "c": 6.768, "beta": 100.74}, "sites": [["Sr", "4i", 0.323, 0, 0.2752], ["Cu", "4i", 0.4254, 0, 0.8252], ["Ga", "2a", 0, 0, 0], ["Ga", "4i", 0.0675, 0, 0.3732]], "relaxed_in": "r²SCAN", "starting_structure": "a calculated one from the Alexandria database"}, "values": {"mean_charges_e": {"Sr": 1.35, "Cu": -0.58, "Ga": -0.51}, "charges_of_unlike_sites_e": {"Ga1": -0.41, "Ga2": -0.57}, "mean_basin_volumes_Å3": {"Sr": 21.8, "Cu": 22.5, "Ga": 24.7}}, "ground_state": {"method": "r²SCAN", "program": "our DFT code", "energy_above_hull_meV_per_atom": 87, "magnetic_order": "none"}, "run_times": {"this_property": ["Our DFT code, r²SCAN single point with Bader charges (7 atoms, 576 k-points): 25 s on 16 vCPUs (Intel Xeon)."]}}